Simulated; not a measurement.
{"pair": "V–I", "atomic_numbers": [23, 53], "series": ["Short-range repulsion between V and another atom", "Short-range repulsion between I and another atom"], "about": "The energy of two neutral atoms as they're pushed together, over that of the separate atoms in the same method. It sets how an ion scatters and slows in plasma etching, sputtering and implantation. Each value is that of the lowest electronic state found with the nuclei at rest. A real collision can be too fast to stay in that state, and can eject electrons, and in a solid the neighbours change the last few eV.", "method": "All-electron calculations in PySCF, spin-unrestricted, with scalar relativity (spin-free X2C), Gaussian nuclei, density fitting and no spin–orbit coupling. The basis is Dyall's uncontracted all-electron triple-zeta one, to which we added even-tempered diffuse functions, and d and f functions in its gaps. It has no counterpoise correction. Of the functionals, r²SCAN is the main one, and only ωB97M-V has a term for dispersion.", "search": "At each distance r²SCAN searched the spins and the numbers of filled σ, π, δ and φ orbitals, in the like double-zeta basis, with real orbitals and the symmetry C2v. It moved one electron at a time, tried the neighbouring distances' configurations and orbitals, and tried opposite spins on the two atoms. The other methods ranked up to twelve of its configurations within 2 eV of its lowest, in that basis. Its own lowest few and each of theirs were then run in the triple-zeta basis, where each method gives its lowest. They all start from r²SCAN's orbitals, so they can miss a state that it puts higher or lacks, as where Hartree–Fock would part the two spins further, or slide into another of the same symmetry. No solution's stability was tested, so one may be a saddle point, and too high. For each free atom, up to eight within 2 eV were run in every method. A d-block atom was also run from every high-spin filling of its s and d orbitals, and of their hybrids. Under about 100 eV, Hartree–Fock then made a like search of its own for the pair, and gives the lower of its two results. MP2 and CCSD(T) weren't run on that search's states.", "correlated_methods": "CCSD(T) is unrestricted MP2 in the triple-zeta basis, plus the difference between CCSD(T) and MP2 in the double-zeta one, without its highest empty orbitals. For the pair it's the lowest over the configurations that are lowest in r²SCAN, ωB97M-V or MP2. A run with an amplitude over 0.6 has broken down, and isn't counted, for the pair or for an atom. CCSD(T) also needs the same Hartree–Fock determinant in both bases. So under 100 eV it isn't given where a jump in the difference between their MP2 correlation energies suggests otherwise, as at about 0.2% of points. MP2 and CCSD(T) correlate the outer 30 of the 76 electrons, and are given only at distances where a gap still lies between those and the rest. In MP2 tests of four heavy pairs that freeze shallow shells, that raised the repulsion by up to 4% at 20 to 110 eV, and by up to 16% at a few eV.", "formulas": "ZBL, Kr–C and Molière aren't calculations of this pair. They're the general screened Coulomb formulas that simulators of sputtering and implantation use, with the last two on Firsov's screening length, as in SDTrimSP's manual (Mutzke et al., report IPP 2019-02).", "numerical_checks": "A sample of 89 pairs was searched again, about twice as widely. Atoms with open d shells are the hardest to search, and there is one such atom in 39 of those pairs, and two in 14. Of the sample's 1845 distances, the second search was over 0.05 eV lower at 5 (at worst by 0.08 eV, for Mg–La at 2.2 Å, or 4% of its energy of 2.11 eV), and the first at 4 (at worst by 0.12 eV, for Br–Zr at 2 Å, or 7.1% of its energy of -1.67 eV). At 24 test geometries of 12 pairs, a much finer grid, exact integrals on the same density, and dropping fewer nearly dependent functions each moved r²SCAN's repulsion by at most 0.004 eV, and at most 0.7%.", "lab_check": "This sort of pair hasn't been checked against measurements, which we have only for pairs of noble gases. Pairs of noble gases missed our check against 26 curves of 14 pairs, which were fitted to the scattering of fast beams between 1954 and 1974, and mostly come from one review (Leonas, Sov. Phys. Usp. 15, 266 (1973)). At the middles of those curves, from 0.4 to 78 eV, r²SCAN's closest approach is off by a mean 5.4% (the mark was 5%, the signed mean is +3.7% and the worst 13%), CCSD(T)'s by 5.4% and the ZBL formula's by 9.7%. In its changes between pairs, of a mean 0.61 Å, r²SCAN is off by 21% (the mark was a third), with the right sign in 219 of the 222 over 0.1 Å.", "doubts": ["CCSD(T) puts the free V atom's configuration that is lowest in r²SCAN 0.3 eV over another. So the two methods' curves end in unlike atoms, and r²SCAN's last few eV are less sure, as are the formulas' errors against them.", "Some of these results are doubtful; see the notes after them."], "free_atoms_in_r²SCAN": {"V": {"spin": 5, "highest_filled_level_eV": -2.8, "spin_in_other_methods": {"ωB97M-V": 3, "Hartree–Fock": 3, "CCSD(T)": 3}}, "I": {"spin": 1, "highest_filled_level_eV": -7.0}}, "energies_eV": [{"distance_Å": 0.3, "r²SCAN": 7809.5, "LDA": 7788.1, "PBE0": 7805.2, "ωB97M-V": 7809.8, "Hartree–Fock": 7822.2, "ZBL": 7904.5, "Kr–C": 7649.4, "Molière": 8014.0}, {"distance_Å": 0.35, "r²SCAN": 5276.9, "LDA": 5258.3, "PBE0": 5273.8, "ωB97M-V": 5277.6, "Hartree–Fock": 5289.6, "ZBL": 5326.1, "Kr–C": 5161.3, "Molière": 5641.8}, {"distance_Å": 0.4, "r²SCAN": 3712.9, "LDA": 3696.6, "PBE0": 3710.3, "ωB97M-V": 3713.7, "Hartree–Fock": 3724.8, "MP2": 3719.3, "CCSD(T)": 3720.1, "ZBL": 3712.5, "Kr–C": 3593.7, "Molière": 4098.7}, {"distance_Å": 0.45, "r²SCAN": 2699.1, "LDA": 2684.7, "PBE0": 2696.9, "ωB97M-V": 2699.9, "Hartree–Fock": 2711.0, "MP2": 2704.4, "CCSD(T)": 2705.8, "ZBL": 2659.1, "Kr–C": 2566.4, "Molière": 3045.5}, {"distance_Å": 0.5, "r²SCAN": 1986.1, "LDA": 1973.8, "PBE0": 1984.3, "ωB97M-V": 1987.1, "Hartree–Fock": 1997.2, "MP2": 1990.9, "CCSD(T)": 1992.1, "ZBL": 1947.3, "Kr–C": 1871.6, "Molière": 2300.9}, {"distance_Å": 0.6, "r²SCAN": 1086.5, "LDA": 1077.2, "PBE0": 1085.5, "ωB97M-V": 1087.8, "Hartree–Fock": 1096.5, "MP2": 1089.5, "CCSD(T)": 1091.0, "ZBL": 1100.2, "Kr–C": 1047.1, "Molière": 1360.1}, {"distance_Å": 0.7, "r²SCAN": 637.6, "LDA": 630.3, "PBE0": 637.3, "ωB97M-V": 639.2, "Hartree–Fock": 648.3, "MP2": 639.7, "CCSD(T)": 641.7, "ZBL": 655.0, "Kr–C": 617.3, "Molière": 830.3}, {"distance_Å": 0.8, "r²SCAN": 401.9, "LDA": 395.9, "PBE0": 401.9, "ωB97M-V": 403.4, "Hartree–Fock": 412.3, "MP2": 402.9, "CCSD(T)": 405.2, "ZBL": 405.4, "Kr–C": 378.4, "Molière": 518.2}, {"distance_Å": 0.9, "r²SCAN": 264.8, "LDA": 259.7, "PBE0": 264.8, "ωB97M-V": 266.0, "Hartree–Fock": 274.3, "MP2": 264.9, "CCSD(T)": 267.3, "ZBL": 258.6, "Kr–C": 238.8, "Molière": 328.7}, {"distance_Å": 1.0, "r²SCAN": 176.7, "LDA": 172.0, "PBE0": 176.6, "ωB97M-V": 177.4, "Hartree–Fock": 184.9, "MP2": 176.3, "CCSD(T)": 178.3, "ZBL": 169.1, "Kr–C": 154.0, "Molière": 211.2}, {"distance_Å": 1.1, "r²SCAN": 116.6, "LDA": 113.0, "PBE0": 116.7, "ωB97M-V": 117.5, "Hartree–Fock": 123.4, "MP2": 115.9, "CCSD(T)": 117.9, "ZBL": 113.0, "Kr–C": 101.0, "Molière": 137.1}, {"distance_Å": 1.2, "r²SCAN": 77.1, "LDA": 73.81, "PBE0": 77.15, "ωB97M-V": 77.57, "Hartree–Fock": 82.35, "MP2": 76.53, "CCSD(T)": 77.71, "ZBL": 76.94, "Kr–C": 67.13, "Molière": 89.68}, {"distance_Å": 1.3, "r²SCAN": 51.47, "LDA": 48.88, "PBE0": 51.62, "ωB97M-V": 52.22, "Hartree–Fock": 55.75, "MP2": 50.95, "CCSD(T)": 52.11, "ZBL": 53.3, "Kr–C": 45.05, "Molière": 59.1}, {"distance_Å": 1.4, "r²SCAN": 34.46, "LDA": 32.02, "PBE0": 34.52, "ωB97M-V": 34.91, "Hartree–Fock": 38.6, "MP2": 33.8, "CCSD(T)": 34.78, "ZBL": 37.5, "Kr–C": 30.48, "Molière": 39.18}, {"distance_Å": 1.5, "r²SCAN": 22.59, "LDA": 20.28, "PBE0": 22.69, "ωB97M-V": 22.97, "Hartree–Fock": 26.77, "MP2": 22.06, "CCSD(T)": 22.92, "ZBL": 26.77, "Kr–C": 20.76, "Molière": 26.1}, {"distance_Å": 1.6, "r²SCAN": 14.28, "LDA": 12.23, "PBE0": 14.41, "ωB97M-V": 14.58, "Hartree–Fock": 18.14, "MP2": 13.84, "CCSD(T)": 14.53, "ZBL": 19.36, "Kr–C": 14.21, "Molière": 17.47}, {"distance_Å": 1.8, "r²SCAN": 4.452, "LDA": 2.953, "PBE0": 4.584, "ωB97M-V": 4.878, "Hartree–Fock": 7.564, "MP2": 4.12, "CCSD(T)": 4.786, "ZBL": 10.49, "Kr–C": 6.75, "Molière": 7.913}, {"distance_Å": 2.0, "r²SCAN": -0.258, "LDA": -1.399, "PBE0": -0.137, "ωB97M-V": 0.075, "Hartree–Fock": 2.133, "MP2": -0.289, "CCSD(T)": 0.17, "ZBL": 5.912, "Kr–C": 3.25, "Molière": 3.629}, {"distance_Å": 2.2, "r²SCAN": -2.378, "LDA": -3.235, "PBE0": -2.265, "ωB97M-V": -2.132, "Hartree–Fock": -0.707, "MP2": -2.101, "CCSD(T)": -1.996, "ZBL": 3.438, "Kr–C": 1.581, "Molière": 1.681}], "closest_approach": {"about": "The turning point of a head-on collision with that energy in the centre-of-mass frame, by interpolating each method's energies.", "values": [{"energy_eV": 1, "distance_Å": {"r²SCAN": 1.929, "LDA": 1.871, "PBE0": 1.935, "ωB97M-V": 1.947, "Hartree–Fock": 2.058, "MP2": 1.921, "CCSD(T)": 1.951, "ZBL": 2.689, "Kr–C": 2.328, "Molière": 2.336}, "formulas'_errors_in_%_of_r²SCAN's_distance": {"ZBL": 39.4, "Kr–C": 20.7, "Molière": 21.1}, "of_the_methods_but_Hartree–Fock": {"spread_in_%_of_r²SCAN's_distance": 4.2, "against_ZBL": "all stop the atoms closer together"}}, {"energy_eV": 3, "distance_Å": {"r²SCAN": 1.847, "LDA": 1.798, "PBE0": 1.852, "ωB97M-V": 1.862, "Hartree–Fock": 1.96, "MP2": 1.837, "CCSD(T)": 1.861, "ZBL": 2.252, "Kr–C": 2.022, "Molière": 2.049}, "formulas'_errors_in_%_of_r²SCAN's_distance": {"ZBL": 21.9, "Kr–C": 9.5, "Molière": 10.9}, "of_the_methods_but_Hartree–Fock": {"spread_in_%_of_r²SCAN's_distance": 3.4, "against_ZBL": "all stop the atoms closer together"}}, {"energy_eV": 10, "distance_Å": {"r²SCAN": 1.67, "LDA": 1.636, "PBE0": 1.672, "ωB97M-V": 1.677, "Hartree–Fock": 1.741, "MP2": 1.662, "CCSD(T)": 1.675, "ZBL": 1.816, "Kr–C": 1.694, "Molière": 1.741}, "formulas'_errors_in_%_of_r²SCAN's_distance": {"ZBL": 8.8, "Kr–C": 1.4, "Molière": 4.2}, "of_the_methods_but_Hartree–Fock": {"spread_in_%_of_r²SCAN's_distance": 2.4, "against_ZBL": "all stop the atoms closer together"}}, {"energy_eV": 30, "distance_Å": {"r²SCAN": 1.434, "LDA": 1.415, "PBE0": 1.434, "ωB97M-V": 1.437, "Hartree–Fock": 1.469, "MP2": 1.429, "CCSD(T)": 1.436, "ZBL": 1.466, "Kr–C": 1.404, "Molière": 1.466}, "formulas'_errors_in_%_of_r²SCAN's_distance": {"ZBL": 2.2, "Kr–C": -2.1, "Molière": 2.2}, "of_the_methods_but_Hartree–Fock": {"spread_in_%_of_r²SCAN's_distance": 1.5, "against_ZBL": "all stop the atoms closer together"}}, {"energy_eV": 100, "distance_Å": {"r²SCAN": 1.137, "LDA": 1.129, "PBE0": 1.137, "ωB97M-V": 1.139, "Hartree–Fock": 1.152, "MP2": 1.135, "CCSD(T)": 1.139, "ZBL": 1.131, "Kr–C": 1.102, "Molière": 1.174}, "formulas'_errors_in_%_of_r²SCAN's_distance": {"ZBL": -0.5, "Kr–C": -3.0, "Molière": 3.3}, "of_the_methods_but_Hartree–Fock": {"spread_in_%_of_r²SCAN's_distance": 0.9, "against_ZBL": "they disagree on the sign"}}, {"energy_eV": 300, "distance_Å": {"r²SCAN": 0.87, "LDA": 0.865, "PBE0": 0.87, "ωB97M-V": 0.871, "Hartree–Fock": 0.878, "MP2": 0.87, "CCSD(T)": 0.872, "ZBL": 0.866, "Kr–C": 0.85, "Molière": 0.92}, "formulas'_errors_in_%_of_r²SCAN's_distance": {"ZBL": -0.4, "Kr–C": -2.3, "Molière": 5.9}, "of_the_methods_but_Hartree–Fock": {"spread_in_%_of_r²SCAN's_distance": 0.8, "against_ZBL": "they disagree on the sign"}}, {"energy_eV": 1000, "distance_Å": {"r²SCAN": 0.615, "LDA": 0.613, "PBE0": 0.615, "ωB97M-V": 0.615, "Hartree–Fock": 0.617, "MP2": 0.615, "CCSD(T)": 0.616, "ZBL": 0.618, "Kr–C": 0.608, "Molière": 0.662}, "formulas'_errors_in_%_of_r²SCAN's_distance": {"ZBL": 0.5, "Kr–C": -1.0, "Molière": 7.6}, "of_the_methods_but_Hartree–Fock": {"spread_in_%_of_r²SCAN's_distance": 0.4, "against_ZBL": "all stop the atoms closer together"}}, {"energy_eV": 3000, "distance_Å": {"r²SCAN": 0.4331, "LDA": 0.4323, "PBE0": 0.433, "ωB97M-V": 0.4331, "Hartree–Fock": 0.4337, "MP2": 0.4335, "CCSD(T)": 0.4336, "ZBL": 0.4315, "Kr–C": 0.4264, "Molière": 0.4526}, "formulas'_errors_in_%_of_r²SCAN's_distance": {"ZBL": -0.4, "Kr–C": -1.5, "Molière": 4.5}, "of_the_methods_but_Hartree–Fock": {"spread_in_%_of_r²SCAN's_distance": 0.3, "against_ZBL": "all stop the atoms farther apart"}}]}, "momentum_transfer_cross_section": {"about": "The classical scattering integral of 1 − cos θ over the impact area, at that energy in the centre-of-mass frame, by our own quadrature. A calculated curve counts only where it's positive, so the pair's attraction is left out. The nuclear stopping is the energy that the moving atom loses to one at rest, integrated over the impact area, and so is that area times half its loss in a head-on collision. It's for the elements' mean masses, and leaves out electronic stopping.", "values": [{"energy_eV": 100, "area_Å²": {"r²SCAN": 4.75, "LDA": 4.67, "PBE0": 4.75, "ωB97M-V": 4.77, "Hartree–Fock": 4.89, "MP2": 4.74, "CCSD(T)": 4.77, "ZBL": 4.7, "Kr–C": 4.44, "Molière": 4.96}, "formulas'_errors_in_%_of_r²SCAN's_area": {"ZBL": -1.1, "Kr–C": -6.7, "Molière": 4.3}, "nuclear_stopping": {"V on I": {"energy_in_the_laboratory_eV": 140, "eV_Å²": {"r²SCAN": 272.0, "ZBL": 269.0}}, "I on V": {"energy_in_the_laboratory_eV": 349, "eV_Å²": {"r²SCAN": 678.0, "ZBL": 671.0}}}}, {"energy_eV": 300, "area_Å²": {"r²SCAN": 2.91, "LDA": 2.87, "PBE0": 2.91, "ωB97M-V": 2.91, "Hartree–Fock": 2.96, "MP2": 2.9, "CCSD(T)": 2.92, "ZBL": 2.83, "Kr–C": 2.72, "Molière": 3.15}, "formulas'_errors_in_%_of_r²SCAN's_area": {"ZBL": -2.6, "Kr–C": -6.4, "Molière": 8.5}, "nuclear_stopping": {"V on I": {"energy_in_the_laboratory_eV": 420, "eV_Å²": {"r²SCAN": 499.0, "ZBL": 486.0}}, "I on V": {"energy_in_the_laboratory_eV": 1047, "eV_Å²": {"r²SCAN": 1240.0, "ZBL": 1210.0}}}}, {"energy_eV": 1000, "area_Å²": {"r²SCAN": 1.49, "LDA": 1.48, "PBE0": 1.49, "ωB97M-V": 1.49, "Hartree–Fock": 1.5, "MP2": 1.49, "CCSD(T)": 1.49, "ZBL": 1.5, "Kr–C": 1.45, "Molière": 1.72}, "formulas'_errors_in_%_of_r²SCAN's_area": {"ZBL": 0.6, "Kr–C": -2.6, "Molière": 15.6}, "nuclear_stopping": {"V on I": {"energy_in_the_laboratory_eV": 1401, "eV_Å²": {"r²SCAN": 852.0, "ZBL": 857.0}}, "I on V": {"energy_in_the_laboratory_eV": 3491, "eV_Å²": {"r²SCAN": 2120.0, "ZBL": 2140.0}}}}, {"energy_eV": 3000, "area_Å²": {"r²SCAN": 0.768, "LDA": 0.765, "PBE0": 0.768, "ωB97M-V": 0.768, "Hartree–Fock": 0.771, "MP2": 0.77, "CCSD(T)": 0.77, "ZBL": 0.763, "Kr–C": 0.744, "Molière": 0.864}, "formulas'_errors_in_%_of_r²SCAN's_area": {"ZBL": -0.6, "Kr–C": -3.2, "Molière": 12.5}, "nuclear_stopping": {"V on I": {"energy_in_the_laboratory_eV": 4204, "eV_Å²": {"r²SCAN": 1320.0, "ZBL": 1310.0}}, "I on V": {"energy_in_the_laboratory_eV": 10474, "eV_Å²": {"r²SCAN": 3290.0, "ZBL": 3270.0}}}}]}, "electronic_states": {"about": "In r²SCAN. The screening is the energy as a share of the bare nuclei's repulsion. The spin is the excess of electrons with one spin over those with the other, or 2S. Where S² is well over S(S + 1), the determinant mixes several spin states, and its spin needn't be the true ground state's. Other methods' spins are given where their lowest configuration's differs. A dipole is positive if the second atom's end is. The next configuration's energy is over the lowest's, and is given only where one that was run lies within 1 eV. It has to differ in its numbers of σ, π, δ or φ electrons, or of doubly filled orbitals.", "values": [{"distance_Å": 0.3, "screening": 0.133, "electrons": "30 σ, 32 π, 12 δ, 2 φ", "spin": 0, "S²": 1.0, "highest_filled_level_eV": -5.95, "dipole_D": 1.99, "spin_in_other_methods": {"LDA": 2, "PBE0": 2, "ωB97M-V": 2, "Hartree–Fock": 2}, "starts_tried": 11}, {"distance_Å": 0.35, "screening": 0.105, "electrons": "30 σ, 32 π, 12 δ, 2 φ", "spin": 0, "S²": 1.02, "highest_filled_level_eV": -5.24, "dipole_D": 1.67, "spin_in_other_methods": {"LDA": 2, "PBE0": 2, "ωB97M-V": 2, "Hartree–Fock": 2}, "next_configuration_eV": 0.94, "starts_tried": 21}, {"distance_Å": 0.4, "screening": 0.0846, "electrons": "31 σ, 32 π, 12 δ, 1 φ", "spin": 2, "S²": 2.0, "highest_filled_level_eV": -5.54, "dipole_D": -0.96, "starts_tried": 18}, {"distance_Å": 0.45, "screening": 0.0692, "electrons": "31 σ, 33 π, 12 δ", "spin": 2, "S²": 2.01, "highest_filled_level_eV": -5.6, "dipole_D": -2.33, "starts_tried": 20}, {"distance_Å": 0.5, "screening": 0.0566, "electrons": "31 σ, 33 π, 12 δ", "spin": 2, "S²": 2.01, "highest_filled_level_eV": -4.91, "dipole_D": -1.37, "starts_tried": 19}, {"distance_Å": 0.6, "screening": 0.0371, "electrons": "31 σ, 33 π, 12 δ", "spin": 2, "S²": 2.02, "highest_filled_level_eV": -4.18, "dipole_D": -0.94, "next_configuration_eV": 0.39, "starts_tried": 16}, {"distance_Å": 0.7, "screening": 0.0254, "electrons": "30 σ, 34 π, 12 δ", "spin": 2, "S²": 2.01, "highest_filled_level_eV": -3.27, "dipole_D": -4.03, "next_configuration_eV": 0.64, "starts_tried": 14}, {"distance_Å": 0.8, "screening": 0.0183, "electrons": "30 σ, 34 π, 12 δ", "spin": 2, "S²": 2.01, "highest_filled_level_eV": -4.38, "dipole_D": -2.75, "starts_tried": 15}, {"distance_Å": 0.9, "screening": 0.0136, "electrons": "30 σ, 34 π, 12 δ", "spin": 2, "S²": 2.0, "highest_filled_level_eV": -4.96, "dipole_D": -2.07, "starts_tried": 18}, {"distance_Å": 1.0, "screening": 0.0101, "electrons": "30 σ, 34 π, 12 δ", "spin": 2, "S²": 2.01, "highest_filled_level_eV": -4.51, "dipole_D": -1.03, "spin_in_other_methods": {"Hartree–Fock": 4}, "next_configuration_eV": 0.66, "starts_tried": 23}, {"distance_Å": 1.1, "screening": 0.0073, "electrons": "31 σ, 34 π, 11 δ", "spin": 4, "S²": 6.01, "highest_filled_level_eV": -4.38, "dipole_D": 0.06, "spin_in_other_methods": {"MP2": 0}, "next_configuration_eV": 0.92, "starts_tried": 24}, {"distance_Å": 1.2, "screening": 0.00527, "electrons": "32 σ, 34 π, 10 δ", "spin": 4, "S²": 6.08, "highest_filled_level_eV": -4.23, "dipole_D": -0.23, "spin_in_other_methods": {"Hartree–Fock": 6}, "next_configuration_eV": 0.44, "starts_tried": 17}, {"distance_Å": 1.3, "screening": 0.00381, "electrons": "32 σ, 34 π, 10 δ", "spin": 6, "S²": 12.02, "highest_filled_level_eV": -4.35, "dipole_D": 0.06, "spin_in_other_methods": {"LDA": 4, "ωB97M-V": 4}, "next_configuration_eV": 0.3, "starts_tried": 21}, {"distance_Å": 1.4, "screening": 0.00275, "electrons": "33 σ, 33 π, 10 δ", "spin": 4, "S²": 6.04, "highest_filled_level_eV": -4.15, "dipole_D": -1.12, "spin_in_other_methods": {"Hartree–Fock": 6}, "next_configuration_eV": 0.22, "starts_tried": 21}, {"distance_Å": 1.5, "screening": 0.00193, "electrons": "33 σ, 33 π, 10 δ", "spin": 4, "S²": 6.05, "highest_filled_level_eV": -3.83, "dipole_D": -1.81, "spin_in_other_methods": {"LDA": 2, "ωB97M-V": 2, "CCSD(T)": 2}, "next_configuration_eV": 0.35, "starts_tried": 21}, {"distance_Å": 1.6, "screening": 0.0013, "electrons": "33 σ, 33 π, 10 δ", "spin": 4, "S²": 6.04, "highest_filled_level_eV": -3.62, "dipole_D": -2.04, "spin_in_other_methods": {"LDA": 2, "ωB97M-V": 2, "MP2": 2, "CCSD(T)": 2}, "next_configuration_eV": 0.35, "starts_tried": 22}, {"distance_Å": 1.8, "screening": 0.000457, "electrons": "33 σ, 33 π, 10 δ", "spin": 4, "S²": 6.04, "highest_filled_level_eV": -3.61, "dipole_D": -2.23, "next_configuration_eV": 0.22, "starts_tried": 20}, {"distance_Å": 2.0, "screening": -2.94e-05, "electrons": "33 σ, 33 π, 10 δ", "spin": 4, "S²": 6.03, "highest_filled_level_eV": -3.83, "dipole_D": -2.48, "next_configuration_eV": 0.09, "starts_tried": 20}, {"distance_Å": 2.2, "screening": -0.000298, "electrons": "33 σ, 33 π, 10 δ", "spin": 4, "S²": 6.03, "highest_filled_level_eV": -4.03, "dipole_D": -2.9, "next_configuration_eV": 0.01, "starts_tried": 20}]}, "convergence_with_the_basis": [{"distance_Å": 0.45, "r²SCAN_eV": {"double_zeta": 2743.2, "triple_zeta": 2699.1, "quadruple_zeta": 2691.9}, "triple_over_quadruple_in_%": 0.3}, {"distance_Å": 0.9, "r²SCAN_eV": {"double_zeta": 270.9, "triple_zeta": 264.8, "quadruple_zeta": 264.0}, "triple_over_quadruple_in_%": 0.3}, {"distance_Å": 1.4, "r²SCAN_eV": {"double_zeta": 34.79, "triple_zeta": 34.46, "quadruple_zeta": 34.4}, "triple_over_quadruple_in_%": 0.2}, {"distance_Å": 1.8, "r²SCAN_eV": {"double_zeta": 4.429, "triple_zeta": 4.452, "quadruple_zeta": 4.427}, "triple_over_quadruple_in_%": 0.6}], "against_VASP": {"about": "How close VASP's PAW files can come. These are other runs than those above: r²SCAN without spin and with Fermi smearing of 0.3 eV, for the pair and its atoms, so that both codes treat spin and occupations alike. The values are free energies. VASP had its PBE-made files, a cubic box of 11 Å and the stated cutoff. Its error is against PySCF with all electrons, and includes those of its frozen cores, its overlapping spheres, its cutoff and its box, and that of PySCF's basis. The box's reached 3.5% in tests with Cs, at 3 eV. VASP's error is given as a percentage only where the all-electron repulsion is over 3 eV. A null is a run that didn't converge or finish, as VASP's may not where its spheres overlap far.", "values": [{"distance_Å": 0.9, "all_electrons_eV": 263.2, "VASP_eV": {"V and I at 400 eV": 54.18, "V_pv and I at 400 eV": 75.47, "V_sv_GW and I_sv_GW at 900 eV": 289.2}, "error_in_%": {"V and I at 400 eV": -79.4, "V_pv and I at 400 eV": -71.3, "V_sv_GW and I_sv_GW at 900 eV": 9.9}}, {"distance_Å": 1.0, "all_electrons_eV": 174.9, "VASP_eV": {"V and I at 400 eV": 43.33, "V_pv and I at 400 eV": 54.9, "V_sv_GW and I_sv_GW at 900 eV": 178.6}, "error_in_%": {"V and I at 400 eV": -75.2, "V_pv and I at 400 eV": -68.6, "V_sv_GW and I_sv_GW at 900 eV": 2.1}}, {"distance_Å": 1.1, "all_electrons_eV": 115.3, "VASP_eV": {"V and I at 400 eV": 36.52, "V_pv and I at 400 eV": 44.25, "V_sv_GW and I_sv_GW at 900 eV": 114.3}, "error_in_%": {"V and I at 400 eV": -68.3, "V_pv and I at 400 eV": -61.6, "V_sv_GW and I_sv_GW at 900 eV": -0.9}}, {"distance_Å": 1.2, "all_electrons_eV": 75.83, "VASP_eV": {"V and I at 400 eV": 31.99, "V_pv and I at 400 eV": 37.84, "V_sv_GW and I_sv_GW at 900 eV": 75.87}, "error_in_%": {"V and I at 400 eV": -57.8, "V_pv and I at 400 eV": -50.1, "V_sv_GW and I_sv_GW at 900 eV": 0.1}}, {"distance_Å": 1.3, "all_electrons_eV": 50.82, "VASP_eV": {"V and I at 400 eV": 27.88, "V_pv and I at 400 eV": 31.83, "V_sv_GW and I_sv_GW at 900 eV": 51.04}, "error_in_%": {"V and I at 400 eV": -45.1, "V_pv and I at 400 eV": -37.4, "V_sv_GW and I_sv_GW at 900 eV": 0.4}}, {"distance_Å": 1.4, "all_electrons_eV": 33.46, "VASP_eV": {"V and I at 400 eV": 22.41, "V_pv and I at 400 eV": 24.72, "V_sv_GW and I_sv_GW at 900 eV": 33.5}, "error_in_%": {"V and I at 400 eV": -33.0, "V_pv and I at 400 eV": -26.1, "V_sv_GW and I_sv_GW at 900 eV": 0.1}}, {"distance_Å": 1.5, "all_electrons_eV": 21.23, "VASP_eV": {"V and I at 400 eV": 16.42, "V_pv and I at 400 eV": 17.78, "V_sv_GW and I_sv_GW at 900 eV": 21.19}, "error_in_%": {"V and I at 400 eV": -22.7, "V_pv and I at 400 eV": -16.2, "V_sv_GW and I_sv_GW at 900 eV": -0.2}}, {"distance_Å": 1.6, "all_electrons_eV": 12.89, "VASP_eV": {"V and I at 400 eV": 10.97, "V_pv and I at 400 eV": 11.73, "V_sv_GW and I_sv_GW at 900 eV": 12.83}, "error_in_%": {"V and I at 400 eV": -14.9, "V_pv and I at 400 eV": -9.0, "V_sv_GW and I_sv_GW at 900 eV": -0.5}}, {"distance_Å": 1.8, "all_electrons_eV": 3.353, "VASP_eV": {"V and I at 400 eV": 3.1, "V_pv and I at 400 eV": 3.252, "V_sv_GW and I_sv_GW at 900 eV": 3.304}, "error_in_%": {"V and I at 400 eV": -7.5, "V_pv and I at 400 eV": -3.0, "V_sv_GW and I_sv_GW at 900 eV": -1.4}}, {"distance_Å": 2.0, "all_electrons_eV": -0.968, "VASP_eV": {"V and I at 400 eV": -1.031, "V_pv and I at 400 eV": -0.985, "V_sv_GW and I_sv_GW at 900 eV": -0.997}}, {"distance_Å": 2.2, "all_electrons_eV": -2.753, "VASP_eV": {"V and I at 400 eV": -2.8, "V_pv and I at 400 eV": -2.753, "V_sv_GW and I_sv_GW at 900 eV": -2.767}}]}, "notes_on_the_results": {"doubts": ["At 2.2 Å a coupled-cluster amplitude is over 0.25, so one determinant describes the pair poorly, and MP2 and CCSD(T) are less sure there."]}, "run_times": ["a free atom's levels in PySCF, in r²SCAN and then Hartree–Fock, to choose its frozen core, 2 runs (1 atoms): 5 to 10 s each on 16 vCPUs (AMD EPYC).", "all-electron runs of a free atom in PySCF: a search of its configurations in r²SCAN, and then LDA, PBE0, ωB97M-V, Hartree–Fock, MP2 and CCSD(T), 2 runs (1 atoms): 57 to 179 s each on 16 vCPUs (AMD EPYC).", "all-electron runs of the pair at each distance in PySCF: a search of its configurations in r²SCAN, and then LDA, PBE0, ωB97M-V, Hartree–Fock, MP2 and CCSD(T) (2 atoms): 6,116 s on 32 vCPUs (AMD EPYC).", "a search of the pair's configurations, in all-electron Hartree–Fock in PySCF (2 atoms): 3,447 s on 16 vCPUs (AMD EPYC).", "all-electron runs of a free atom in PySCF, from each high-spin filling of its s and d orbitals: r²SCAN, LDA, PBE0, ωB97M-V, Hartree–Fock, MP2 and CCSD(T) (1 atoms): 87 s on 16 vCPUs (Intel Xeon).", "all-electron r²SCAN single points without spin in PySCF, of the pair and its atoms (2 atoms): 114 s on 16 vCPUs (AMD EPYC)."]}